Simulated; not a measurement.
{"title": "Selective deposition: Ru(tmm)(CO)₃ [tricarbonyl(trimethylenemethane)ruthenium] on a layer of the inhibitor AcOH [acetic acid] on bare Pt(111)", "layer": {"each_molecule_binds_by": "AcOH → C₂H₃O₂* + ½ H₂", "molecules_in_the_full_cell": 12, "molecules_per_nm2": 7.2, "note": "The layer is taken as given here, whether or not it would form and last at a process's temperature."}, "notation": "A star marks what is bound to the surface, and an inhibitor's group is written as its formula in square brackets.", "series": [{"series": "Selective deposition: Ru(tmm)(CO)₃ [tricarbonyl(trimethylenemethane)ruthenium] on a layer of AcOH [acetic acid] on each surface", "what_changes": "the surface"}, {"series": "Selective deposition: each precursor on a layer of AcOH [acetic acid] on bare Pt(111)", "what_changes": "the precursor"}, {"series": "Selective deposition: Ru(tmm)(CO)₃ [tricarbonyl(trimethylenemethane)ruthenium] on a layer of each inhibitor on bare Pt(111)", "what_changes": "the inhibitor"}], "method": {"slab": "The slab was cut from the bulk crystal, with 4 atomic layers. The lowest 2 are held at the bulk's places. Its pattern was then repeated in a wider cell. Learned potentials proposed the layer's packing. For this record DFT relaxed all but the 50 held atoms of the slab's 184 (Pt₁₀₀C₂₄H₃₆O₂₄), in a periodic cell of 13.88 by 13.88 Å at 120° (1.67 nm²) that is 30 Å high. Those atoms and that height are the full layer's.", "dft": "Plane-wave PAW DFT, with a cutoff of 570 eV (around which the plane waves fade out), a 2×2 mesh of k-points shifted from Γ by 0.5 and 0.5 of a step, Gaussian smearing of 0.2 eV and a dipole correction. Each gas is one molecule in a box, at the same cutoff. Structures were converged on r²SCAN+rVV10's own forces, to 0.05 eV/Å, or at worst 0.1, unless a doubt says otherwise, by our optimiser, in which a learned potential only chooses the next point. Each energy is then a single point with a search for lower electronic states, magnetic ones included. The values in optB88-vdW and rev-vdW-DF2 are such single points on r²SCAN+rVV10's structures, and not those methods' own minima or saddles.", "search": "The structures were proposed by the potential PET-MAD (PET-MAD-S 1.6, learned from r²SCAN without spin), with D3(BJ) added. For binding, the whole precursor was dropped on the layer from up to 28 starts, and the lowest were briefly annealed with the layer. A reaction's own start counts as bound too, unless the potential's way in to it has a hump that would hinder it. A lower start behind such a hump is noted, or listed as a reaction if it binds by over 1.8 eV. Each search's energies count from the lowest, in DFT, of a few forms of the layer alone, among them any lower one that it had itself made. These reactions were searched, unless a note says otherwise: the sort that is fastest on the clean face and up to two others, at the roomiest places that the layer leaves, and the likeliest of a few sorts of attack on the inhibitor. For each, the precursor was lowered into the layer from up to 28 starts, held with its bonds half made, and annealed. The lowest structures were climbed to saddles, or scanned along those bonds. Where the top was low, the precursor was also drawn back out by stages, to look for a higher point on its way in. DFT then converged the best path's top and its products, but didn't follow the path between them. A saddle has a negative curvature in DFT along the reacting bonds, and may have soft unstable motions besides. Where none was reached, the top is a structure that springs held, without the springs' energy, which can lie above or below the true saddle. Where the way in has a top too, the values are for the one whose free energy at 500 K is estimated to be higher, and each rate takes whichever is higher by its own method and temperature. One search or more was repeated with springs that keep the face's reacting atoms or the attacked inhibitor in place, as its first path had strayed. That can also bar a real path, such as one that pulls an atom out of the face. A second learned potential also annealed some of the best structures, and its structure is used where DFT found that clearly lower. A lower pose or path, or another reaction altogether, may exist.", "warnings": "The optimiser's points go through the program's interface for dynamics, which can warn of a trajectory's energy whenever the search jumps to an unrelated structure. A real change of electronic state at a given structure shows against its single point, and is then listed as a doubt.", "states": "All of these are r²SCAN+rVV10's, unless a key names another method. An atom's number is its place in the cell, and a bonded neighbour is any atom within about 1.3 times the sum of the covalent radii, which at a saddle can be a mere contact. Energies count from the surface before the step, with any arriving gas far away. Atoms' moments are Hirshfeld's. The dipole is the whole cell's, and is positive where its positive end is on top. The room above a site is the mean distance to the inhibitors' nearest heavy atom from points 1.5, 3 and 4.5 Å above it, each counted up to 6 Å. Positions are those of the precursor and the atoms that hold it, with the vacuum along +z.", "rates": "Rates are by transition-state theory, from each named method's energies on r²SCAN+rVV10's structures, with a value for each temperature. The spread is the range of the methods' logarithms. rev-vdW-DF2 and optB88-vdW are close kin, so their agreement shows little. Gases are ideal, with their translation, rigid rotation, symmetry number and spin. Estimated vibrations come from a rule of ours, which turns a gas's rigid motions into soft vibrations and is fitted to calculated ones, so their prefactors are only typical ones. On 919 calculated states, most of them outside that fit, it misses the free energy's thermal part by 12% on average (about 13-fold in a rate at 280 °C), and by far more with bulky ligands, so it's shifted to match a like calculated state where there is one. For a bulky precursor that is bonded or reacting on an insulator's layer, that shift instead comes from fits of ours to how tightly its structure is held, made on about 4,000 calculated states. With each face left out in turn, they miss those states' thermal part by 5% on average (about threefold in a rate at 250 °C). They're less sure in the most crowded states, and at a top that is no saddle. On a conductor's layer the same fits are used, and are less sure, since they were made on insulators. They're corrected there by half of their mean miss on the clean face, for that precursor or else for others. Every site is taken to cover 0.2 nm², to match the calculated one, to ignore its neighbours and to trap each molecule that strikes it while it's empty. Desorption follows from that by detailed balance. “At once” marks a constant over kT/h, about 10¹³ s⁻¹, where this theory fails and no spread is given. A reaction's rate is how fast an unreacted site is converted for good, if that were its only reaction. A product can fall back until its by-product leaves, or until a further step uses it up, which is assumed to take a second. Only the time that a site spends unreacted is counted, so a rate can exceed that step's. An H atom that splits off an arriving molecule on a metal is assumed not to return. The rate includes the wait for a molecule, so it can't exceed the collisions, and methods that all reach that limit may still differ on the barrier. Tunnelling, other conformers and a weakly bound molecule's free gliding are left out, so the spread isn't the whole error. These are single steps on an ideal face, and not rates of growth."}, "known_errors": ["This method's transition states missed our check against measurements: r²SCAN+rVV10 put 18 of 19, mostly of small molecules on silicon and metals, lower against the gas than experiments do, and was off by 0.38 eV on average (76% of their mean size, or 3.7 decades in a rate at 250 °C), and rev-vdW-DF2 by 0.30 eV (59%). A second check judged r²SCAN+rVV10's mean errors by pass marks that we fixed beforehand. Its measurements are mostly of small molecules, and its desorptions mostly of weakly bound ones, near 200 K. The 55 free-energy barriers to desorption from metals were 22% off, mostly too high, which passes, but is no better than guessing one value for all (rev-vdW-DF2 was 30% off, mostly too low, and misses). Without Au and Ag r²SCAN+rVV10's error is 32%, which would miss. The 31 on bare oxides and graphite were 18% off, which passes (rev-vdW-DF2 was 29% off, and misses). The 20 prefactors of desorption were 1.5 decades off, mostly too high, which only just passes, but is no better than guessing one value for all. The 16 free-energy barriers to a first reaction on metals were 26% off, mostly too low, which misses (rev-vdW-DF2 was 26% off, mostly too low, and misses). The 14 free-energy barriers to a layer's decomposition on metals were 51% off, mostly too high, which misses, and is no better than guessing one value for all (rev-vdW-DF2 was 50% off, and misses). The worst was four times too high, in a perfect layer that left its fragments no free site, and 3 more layers gave no value. The 10 chances that a precursor reacts at a collision were 4.2 decades off, too high in 8, which misses, and is no better than guessing one value for all (rev-vdW-DF2 was 4.0 decades off, too high in 8, and misses). About half of those references are our estimates from the dose that saturates a face, whereas the calculation is for its best site. The 12 chances that H₂ or CH₄ reacts at a collision with a metal were 1.6 decades off, too high in 12, which passes (rev-vdW-DF2 was 1.0 decades off, too high in 10, and passes). The 43 full layers' densities were 27% off, which misses. On metals the outcome was right for 42 of 43 molecules that react on heating, and 18 of 27 that leave whole, which misses. Another 5 of its slowest cases hadn't ended. No rate was checked for a precursor of Mo, Ru or Hf, on a native oxide, or for any precursor on a layer.", "The layer is one packing in a small periodic cell, on an ideal slab, and a missing molecule repeats in every cell. A real layer has a range of gaps, and boundaries and dirt, and can spread aside to make room. A co-reactant can also change it, as by hydrolysing a silane's remaining ligands. So these numbers don't say whether a real film grows. No barrier in a layer has been checked against a measurement.", "Forty cases on layers were searched again, from another seed and with twice the effort. In r²SCAN+rVV10, 76 bound states moved by 0.06 eV on average (5% of the binding), and three were lower by 0.2 to 0.9 eV. 126 reactions' tops moved by 0.15 eV (13% of their mean distance from the gas's level): 12 were lower by 0.2 to 1.3 eV, and 14 higher by 0.2 to 1.0. So the fastest rate at 250 °C moved over a hundredfold on 17 of 75 faces. Both searches share their potentials and their rules for sites, and can miss the same path.", "Outside the rates, energies are electronic ones, extrapolated to no smearing, with no zero-point, thermal or entropy terms and no spin–orbit coupling. They hold for this slab and coverage, and the slab's size wasn't varied for this case.", "These are calculated steps on ideal slabs, and no forecast of whether or where a film grows, even where the methods agree. A rule that we built on such steps called 22 of 50 published cases of selective deposition rightly (44%), where always saying “no selectivity” gets 25."], "on_the_full_layer": {"the_layer_alone": {"room_above_the_roomiest_site_Å": 2.3, "work_function_eV": 3.22, "dipole_e_Å": 2.46}, "binding": {"value": {"quantity": "adsorption energy of the whole precursor, which is negative where it binds", "eV": {"r²SCAN+rVV10": -0.38, "optB88-vdW": -0.44, "rev-vdW-DF2": -0.28}, "agreement": "The slab's 3 methods with dispersion agree on the sign, and span 0.16 eV, or 42% of r²SCAN+rVV10's value."}, "held_by": "no bond or hydrogen bond, going by distances", "shortest_distances_Å": {"its O to an inhibitor's H": 2.69}, "height_of_its_Ru_above_the_undisturbed_layer's_highest_heavy_atom_Å": 4.1, "bader_charge_of_the_bound_molecule_e": -0.02}, "reactions": [{"sort": "scission of its Ru–CO bond", "equation": "Ru(tmm)(CO)₃ → Ru(tmm)(CO)₂* + CO*"}, {"sort": "scission of one of its C–H bonds", "equation": "Ru(tmm)(CO)₃ → C₇H₅O₃Ru* + H*, by C–H scission"}, {"sort": "an attack at a lone pair of the inhibitor's O", "equation": "[C₂H₃O₂]* + Ru(tmm)(CO)₃ → [C₂H₃O₂]Ru(tmm)(CO)₂* + CO", "outcome": "DFT converged a saddle. On the way in between the inhibitors, the potential found no hump that lay above both its own top of the reaction and a level 1.1 eV under the gas.", "doubts": ["Its by-product was started where a simple model of dispersion holds it well, so it may bind more strongly elsewhere on the surface.", "Some of these results are doubtful; see the notes after them."], "values": [{"quantity": "energy of the saddle, from the layer and the gas apart", "eV": {"r²SCAN+rVV10": 1.73, "optB88-vdW": 1.47, "rev-vdW-DF2": 1.76}, "agreement": "The slab's 3 methods with dispersion agree on the sign, and span 0.29 eV, or 17% of r²SCAN+rVV10's value."}, {"quantity": "barrier, from the bound precursor to the saddle", "eV": {"r²SCAN+rVV10": 2.11, "optB88-vdW": 1.91, "rev-vdW-DF2": 2.04}, "agreement": "The slab's 3 methods with dispersion span 0.20 eV, or 9% of r²SCAN+rVV10's value."}, {"quantity": "reaction energy with all the products on the surface, from the layer and the gas apart", "eV": {"r²SCAN+rVV10": 1.01, "optB88-vdW": 0.78, "rev-vdW-DF2": 1.09}, "agreement": "The slab's 3 methods with dispersion agree on the sign, and span 0.31 eV, or 31% of r²SCAN+rVV10's value."}, {"quantity": "reaction energy with its last product in the gas, from the layer and the gas apart", "eV": {"r²SCAN+rVV10": 1.15, "optB88-vdW": 0.95, "rev-vdW-DF2": 1.19}, "agreement": "The slab's 3 methods with dispersion agree on the sign, and span 0.24 eV, or 21% of r²SCAN+rVV10's value."}], "states": [{"state": "the reaction's top", "energy_eV": 1.73, "lengths_Å": {"Ru185–O146": 2.72, "Ru185–C196": 2.64}, "height_of_its_Ru_above_the_undisturbed_layer's_highest_heavy_atom_Å": 2.8, "bonded_neighbours_Å": {"O146": "C144 1.25", "Ru185": "C200 1.86, C198 1.88, C187 2.08, C189 2.14, C188 2.26, C186 2.31", "C196": "O197 1.14"}, "bader_charges_e": {"O146": -1.23, "Ru185": 0.91, "C196": 1.12}, "work_function_eV": 4.15, "dipole_e_Å": 1.59}, {"state": "the products on the surface", "energy_eV": 1.01, "lengths_Å": {"Ru185–O146": 2.22, "Ru185–C196": 5.34}, "height_of_its_Ru_above_the_undisturbed_layer's_highest_heavy_atom_Å": 2.3, "bonded_neighbours_Å": {"O146": "C144 1.27, Ru185 2.22", "Ru185": "C200 1.86, C198 1.88, C187 2.07, C189 2.16, C188 2.25, C186 2.28, O146 2.22", "C196": "O197 1.13"}, "bader_charges_e": {"O146": -1.23, "Ru185": 0.95, "C196": 1.21}, "work_function_eV": 4.38, "dipole_e_Å": 1.38}, {"state": "the surface without what leaves", "energy_eV": 1.15, "lengths_Å": {"Ru185–O146": 2.22}, "height_of_its_Ru_above_the_undisturbed_layer's_highest_heavy_atom_Å": 2.3, "bonded_neighbours_Å": {"O146": "C144 1.27, Ru185 2.22", "Ru185": "C200 1.86, C198 1.88, C187 2.07, C189 2.16, C188 2.26, C186 2.27, O146 2.22"}, "bader_charges_e": {"O146": -1.23, "Ru185": 0.95}, "work_function_eV": 4.38, "dipole_e_Å": 1.38}], "positions_Å": {"the reaction's top": "C144 4.15 9.50 16.05; O146 4.58 9.10 17.16; Ru185 4.26 9.76 19.78; C186 2.77 8.22 20.67; C187 2.37 9.58 20.62; C188 2.07 10.15 19.35; C189 3.16 10.45 21.47; H190 3.10 7.80 21.61; H191 2.39 7.53 19.93; H192 1.84 11.21 19.31; H193 1.66 9.54 18.57; H194 2.95 11.51 21.46; H195 3.51 10.06 22.42; C196 5.12 7.30 19.32; O197 5.60 6.50 19.98; C198 5.82 9.47 20.79; O199 6.70 9.40 21.53; C200 4.80 11.48 19.31; O201 5.02 12.61 19.23"}, "notes_on_the_results": {"doubts": ["Its saddle wasn't followed down to the reactants and the products."]}}], "rates": {"celsius": [150, 250, 350], "gas_pressure_Pa": 10, "log10_collisions_with_a_site_per_second": [4.2, 4.2, 4.1], "the_whole_molecule": {"vibrations": "estimated", "entropy_of_adsorption_J_per_mol_K_at_250_C_and_1_bar": -184, "desorption": {"log10_rate_constant_per_second": {"r²SCAN+rVV10": ["at once", "at once", "at once"], "rev-vdW-DF2": ["at once", "at once", "at once"], "optB88-vdW": ["at once", "at once", "at once"]}}, "log10_share_of_sites_taken_if_it_did_not_react": {"r²SCAN+rVV10": [-10.2, -10.9, -11.3], "rev-vdW-DF2": [-11.3, -11.8, -12.0], "optB88-vdW": [-9.4, -10.2, -10.7], "spread": [1.9, 1.6, 1.3]}}, "reactions": [{"equation": "Ru(tmm)(CO)₃ → Ru(tmm)(CO)₂* + CO*"}, {"equation": "Ru(tmm)(CO)₃ → C₇H₅O₃Ru* + H*, by C–H scission"}, {"equation": "[C₂H₃O₂]* + Ru(tmm)(CO)₃ → [C₂H₃O₂]Ru(tmm)(CO)₂* + CO, where the inhibitor's group is in square brackets", "vibrations": "estimated", "over_its_transition_state_from_the_bound_molecule": {"log10_prefactor_per_second_at_250_C": 12.4, "arrhenius_activation_energy_eV_at_250_C": {"r²SCAN+rVV10": 2.06, "rev-vdW-DF2": 1.99, "optB88-vdW": 1.86}, "log10_rate_constant_per_second": {"r²SCAN+rVV10": [-12.1, -7.4, -4.2], "rev-vdW-DF2": [-11.3, -6.8, -3.7], "optB88-vdW": [-9.8, -5.5, -2.6], "spread": [2.3, 1.9, 1.6]}}, "log10_reverse_rate_constant_per_second": {"r²SCAN+rVV10": [3.8, 5.4, 6.5], "rev-vdW-DF2": [4.3, 5.8, 6.9], "optB88-vdW": [4.2, 5.7, 6.7], "spread": [0.5, 0.4, 0.4]}, "desorption_of_its_by_product": "at once", "log10_chance_that_a_colliding_molecule_reacts_before_it_leaves": {"r²SCAN+rVV10": [-26.5, -22.5, -19.7], "rev-vdW-DF2": [-26.8, -22.7, -19.9], "optB88-vdW": [-23.3, -19.9, -17.5], "spread": [3.5, 2.8, 2.4]}, "log10_rate_per_site_per_second_if_it_were_the_only_reaction": {"r²SCAN+rVV10": [-22.3, -18.3, -15.5], "rev-vdW-DF2": [-22.6, -18.5, -15.7], "optB88-vdW": [-19.1, -15.7, -13.4], "spread": [3.5, 2.8, 2.3]}}]}}, "on_the_layer_with_one_molecule_missing": {"the_layer_alone": {"room_above_the_roomiest_site_Å": 3.1, "work_function_eV": 3.29, "dipole_e_Å": 2.39}, "binding": {"value": {"quantity": "adsorption energy of the whole precursor, which is negative where it binds", "eV": {"r²SCAN+rVV10": -0.57, "optB88-vdW": -0.68, "rev-vdW-DF2": -0.42}, "agreement": "The slab's 3 methods with dispersion agree on the sign, and span 0.26 eV, or 46% of r²SCAN+rVV10's value."}, "held_by": "no bond or hydrogen bond, going by distances", "shortest_distances_Å": {"its C to an inhibitor's H": 2.72}, "height_of_its_Ru_above_the_undisturbed_layer's_highest_heavy_atom_Å": 2.7, "bader_charge_of_the_bound_molecule_e": -0.01}, "reactions": [{"sort": "scission of its Ru–CO bond", "equation": "Ru(tmm)(CO)₃ → Ru(tmm)(CO)₂* + CO*"}, {"sort": "scission of one of its C–H bonds", "equation": "Ru(tmm)(CO)₃ → C₇H₅O₃Ru* + H*, by C–H scission"}, {"sort": "an attack at a lone pair of the inhibitor's O", "equation": "[C₂H₃O₂]* + Ru(tmm)(CO)₃ → [C₂H₃O₂]Ru(tmm)(CO)₂* + CO", "outcome": "DFT converged a saddle. On the way in between the inhibitors, the potential found no hump that lay above both its own top of the reaction and a level 1.1 eV under the gas.", "doubts": ["Some of these results are doubtful; see the notes after them."], "values": [{"quantity": "energy of the saddle, from the layer and the gas apart", "eV": {"r²SCAN+rVV10": 1.63, "optB88-vdW": 1.37, "rev-vdW-DF2": 1.65}, "agreement": "The slab's 3 methods with dispersion agree on the sign, and span 0.28 eV, or 17% of r²SCAN+rVV10's value."}, {"quantity": "barrier, from the bound precursor to the saddle", "eV": {"r²SCAN+rVV10": 2.2, "optB88-vdW": 2.05, "rev-vdW-DF2": 2.07}, "agreement": "The slab's 3 methods with dispersion span 0.15 eV, or 7% of r²SCAN+rVV10's value."}, {"quantity": "reaction energy with all the products on the surface, from the layer and the gas apart", "eV": {"r²SCAN+rVV10": -1.0, "optB88-vdW": -0.93, "rev-vdW-DF2": -0.69}, "agreement": "The slab's 3 methods with dispersion agree on the sign, and span 0.31 eV, or 31% of r²SCAN+rVV10's value."}, {"quantity": "reaction energy with its last product in the gas, from the layer and the gas apart", "eV": {"r²SCAN+rVV10": 1.04, "optB88-vdW": 0.85, "rev-vdW-DF2": 1.08}, "agreement": "The slab's 3 methods with dispersion agree on the sign, and span 0.23 eV, or 22% of r²SCAN+rVV10's value."}], "states": [{"state": "the reaction's top", "energy_eV": 1.63, "lengths_Å": {"Ru178–O166": 2.71, "Ru178–C189": 2.7}, "height_of_its_Ru_above_the_undisturbed_layer's_highest_heavy_atom_Å": 2.8, "bonded_neighbours_Å": {"O166": "C165 1.25", "Ru178": "C193 1.86, C191 1.88, C180 2.07, C182 2.13, C181 2.26, C179 2.32", "C189": "O190 1.14"}, "bader_charges_e": {"O166": -1.23, "Ru178": 0.9, "C189": 1.16}, "work_function_eV": 4.16, "dipole_e_Å": 1.58}, {"state": "the products on the surface", "energy_eV": -1.0, "lengths_Å": {"Ru178–O166": 2.17, "Ru178–C189": 5.46}, "height_of_its_Ru_above_the_undisturbed_layer's_highest_heavy_atom_Å": 2.2, "bonded_neighbours_Å": {"O166": "C165 1.26, Ru178 2.17", "Ru178": "C193 1.87, C191 1.87, C180 2.07, C182 2.17, C181 2.26, C179 2.26, O166 2.17", "C189": "O190 1.14, Pt77 1.84"}, "bader_charges_e": {"O166": -1.23, "Ru178": 0.96, "C189": 1.2}, "work_function_eV": 4.46, "dipole_e_Å": 1.3}, {"state": "the surface without what leaves", "energy_eV": 1.04, "lengths_Å": {"Ru178–O166": 2.17}, "height_of_its_Ru_above_the_undisturbed_layer's_highest_heavy_atom_Å": 2.2, "bonded_neighbours_Å": {"O166": "C165 1.26, Ru178 2.17", "Ru178": "C191 1.87, C193 1.87, C180 2.07, C182 2.18, C179 2.26, C181 2.26, O166 2.17"}, "bader_charges_e": {"O166": -1.22, "Ru178": 0.97}, "work_function_eV": 4.45, "dipole_e_Å": 1.31}], "positions_Å": {"the reaction's top": "C165 7.52 13.00 15.95; O166 7.67 13.50 17.08; Ru178 7.36 13.15 19.74; C179 8.49 14.61 21.15; C180 8.80 13.23 21.24; C181 9.53 12.65 20.15; C182 7.71 12.42 21.71; H183 7.84 15.05 21.91; H184 9.19 15.28 20.67; H185 9.73 11.58 20.18; H186 10.24 13.26 19.62; H187 7.84 11.34 21.76; H188 7.05 12.83 22.47; C189 7.75 15.50 18.48; O190 8.65 16.15 18.21; C191 5.60 13.74 20.03; O192 4.53 14.06 20.31; C193 6.89 11.46 19.11; O194 6.64 10.35 18.93"}, "notes_on_the_results": {"doubts": ["Its saddle wasn't followed down to the reactants and the products."]}}], "rates": {"celsius": [150, 250, 350], "gas_pressure_Pa": 10, "log10_collisions_with_a_site_per_second": [4.2, 4.2, 4.1], "the_whole_molecule": {"vibrations": "estimated", "entropy_of_adsorption_J_per_mol_K_at_250_C_and_1_bar": -184, "desorption": {"log10_rate_constant_per_second": {"r²SCAN+rVV10": [12.1, "at once", "at once"], "rev-vdW-DF2": ["at once", "at once", "at once"], "optB88-vdW": [10.8, 12.1, 13.0]}}, "log10_share_of_sites_taken_if_it_did_not_react": {"r²SCAN+rVV10": [-7.9, -9.0, -9.7], "rev-vdW-DF2": [-9.7, -10.5, -11.0], "optB88-vdW": [-6.6, -7.9, -8.8], "spread": [3.1, 2.6, 2.2]}}, "reactions": [{"equation": "Ru(tmm)(CO)₃ → Ru(tmm)(CO)₂* + CO*"}, {"equation": "Ru(tmm)(CO)₃ → C₇H₅O₃Ru* + H*, by C–H scission"}, {"equation": "[C₂H₃O₂]* + Ru(tmm)(CO)₃ → [C₂H₃O₂]Ru(tmm)(CO)₂* + CO, where the inhibitor's group is in square brackets", "vibrations": "estimated", "over_its_transition_state_from_the_bound_molecule": {"log10_prefactor_per_second_at_250_C": 12.6, "arrhenius_activation_energy_eV_at_250_C": {"r²SCAN+rVV10": 2.15, "rev-vdW-DF2": 2.02, "optB88-vdW": 2.0}, "log10_rate_constant_per_second": {"r²SCAN+rVV10": [-12.9, -8.1, -4.7], "rev-vdW-DF2": [-11.4, -6.8, -3.7], "optB88-vdW": [-11.2, -6.6, -3.5], "spread": [1.7, 1.5, 1.2]}}, "log10_reverse_rate_constant_per_second": {"r²SCAN+rVV10": [-18.3, -12.4, -8.3], "rev-vdW-DF2": [-14.9, -9.6, -6.0], "optB88-vdW": [-14.3, -9.2, -5.6], "spread": [4.0, 3.2, 2.7]}, "desorption_of_its_by_product": {"log10_prefactor_per_second_at_250_C": 15.7, "arrhenius_activation_energy_eV_at_250_C": {"r²SCAN+rVV10": 1.94, "rev-vdW-DF2": 1.67, "optB88-vdW": 1.68}, "log10_rate_constant_per_second": {"r²SCAN+rVV10": [-7.4, -3.0, 0.0], "rev-vdW-DF2": [-4.2, -0.4, 2.2], "optB88-vdW": [-4.3, -0.5, 2.1], "spread": [3.2, 2.6, 2.2]}}, "log10_chance_that_a_colliding_molecule_reacts_before_it_leaves": {"r²SCAN+rVV10": [-25.0, -21.2, -18.6], "rev-vdW-DF2": [-25.4, -21.5, -18.8], "optB88-vdW": [-22.0, -18.7, -16.5], "spread": [3.4, 2.8, 2.3]}, "log10_rate_per_site_per_second_if_it_were_the_only_reaction": {"r²SCAN+rVV10": [-20.8, -17.1, -14.5], "rev-vdW-DF2": [-21.1, -17.3, -14.7], "optB88-vdW": [-17.7, -14.6, -12.4], "spread": [3.4, 2.7, 2.3]}}]}}, "run_times": ["annealing of the layer with the learned potential PET-MAD and D3(BJ), 2 runs (177 to 184 atoms): 490 to 640 s each on 16 vCPUs (Intel Xeon).", "search for the precursor's poses on the layer with the learned potential PET-MAD and D3(BJ), 2 runs (194 to 201 atoms): 971 to 1,044 s each on 16 vCPUs (Intel Xeon).", "search for the precursor's reaction in the layer with the learned potential PET-MAD and D3(BJ), 8 runs (194 to 201 atoms): 1,640 to 4,468 s each on 16 vCPUs (AMD EPYC, Intel Xeon).", "r²SCAN+rVV10 relaxation of a molecule in the DFT code, with the learned potential PET-MAD choosing the steps, 2 runs (2 to 17 atoms): 12 to 77 s each on 8 vCPUs (AMD EPYC).", "r²SCAN+rVV10 single point of a molecule in the DFT code, with a search for lower electronic states, 2 runs (2 to 17 atoms): 19 to 88 s each on 8 vCPUs (AMD EPYC).", "r²SCAN+rVV10 relaxation, with the learned potential PET-MAD choosing the steps, 15 runs (177 to 201 atoms): 133 to 2,786 s each on 16 vCPUs (AMD EPYC, Intel Xeon).", "anneals by molecular dynamics, and relaxations with a learned potential, and not DFT, 8 runs (194 to 201 atoms): 160 to 235 s each on one shared H100.", "a run of the DFT code that needed more memory, 48 runs (184 to 201 atoms): 361 to 3,780 s each on 16 vCPUs (AMD EPYC, Intel Xeon).", "r²SCAN+rVV10 single point, with a search for lower electronic states, 20 runs (184 to 201 atoms): 1,375 to 4,846 s each on 32 vCPUs (AMD EPYC, Intel Xeon).", "r²SCAN+rVV10 held relaxation, with the learned potential PET-MAD choosing the steps, 4 runs (194 to 201 atoms): 455 to 1,125 s each on 16 vCPUs (AMD EPYC, Intel Xeon).", "r²SCAN+rVV10 search for a saddle in the DFT code, with the learned potential PET-MAD choosing the steps, 7 runs (194 to 201 atoms): 1,387 to 9,704 s each on 16 vCPUs (AMD EPYC, Intel Xeon).", "rev-vdW-DF2 single point, with a search for lower electronic states, 2 runs (177 to 184 atoms): 1,533 to 4,389 s each on 16 vCPUs (AMD EPYC, Intel Xeon).", "optB88-vdW single point, with a search for lower electronic states, 2 runs (177 to 184 atoms): 1,280 to 2,559 s each on 16 vCPUs (AMD EPYC, Intel Xeon).", "rev-vdW-DF2 single point of a molecule in the DFT code, with a search for lower electronic states, 2 runs (2 to 17 atoms): 11 to 53 s each on 8 vCPUs (AMD EPYC, Intel Xeon).", "optB88-vdW single point of a molecule in the DFT code, with a search for lower electronic states, 2 runs (2 to 17 atoms): 10 to 62 s each on 8 vCPUs (AMD EPYC, Intel Xeon).", "rev-vdW-DF2 single point, with a search for lower electronic states, 17 runs (192 to 201 atoms): 566 to 2,180 s each on 32 vCPUs (AMD EPYC, Intel Xeon).", "optB88-vdW single point, with a search for lower electronic states, 17 runs (192 to 201 atoms): 607 to 2,525 s each on 32 vCPUs (AMD EPYC, Intel Xeon).", "r²SCAN+rVV10 single point, with a search for lower electronic states (177 atoms): 7,325 s on 16 vCPUs (Intel Xeon).", "r²SCAN+rVV10 search for a saddle in the DFT code, with the learned potential PET-MAD choosing the steps (194 atoms): 9,665 s on 32 vCPUs (Intel Xeon).", "r²SCAN+rVV10 relaxation, with the learned potential PET-MAD choosing the steps (194 atoms): 2,151 s on 32 vCPUs (Intel Xeon)."]}